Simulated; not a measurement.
{"formula": "YCo5Ga7", "space_group": "Imm2", "property": "relaxed structure and formation energy", "method": {"name": "r²SCAN", "program": "dft", "known_error": "On magnetic metals in our tests, it missed measured formation enthalpies by 0.08 eV per atom and volumes by 2% on average. Its competing phases and elements may have used any of our builds. Put on one zero, their energies agreed within 0.13 meV per atom in nine of ten, but about one magnetic run in fifty ended in another state."}, "notes": ["A learned potential took the relaxation's first steps, and DFT finished it. No distortion of lower symmetry was looked for, except any that an order of spins or orbitals brings, so the crystal may be unstable against one.", "The hull is built from a list of measured and predicted phases of these elements, in the same method. Most of those were relaxed by a learned potential and then loosely by DFT, which in a few left the potential's cell as it was.", "In our tests the cohesive energies of 22 transition metals missed by 0.4 eV per atom on average, and a compound carries its elements' errors in proportion.", "The states at the Fermi level are averaged over about 0.1 eV.", "A label such as Co1 counts that element's sites, in the structure's order.", "The formation energy is relative to hcp Y (ferromagnetic in r²SCAN, unlike the real metal; the moments lower that metal by about 40 meV per Y atom), ferromagnetic fcc Co (lower in r²SCAN than its usual form) and α-Ga.", "Our list of phases has no other structure of this formula, so none was compared.", "r²SCAN puts the magnetic metals Cr, Fe and Co too low in energy beside many of their compounds, so one that has been made can seem unstable, most of all where that element is among its competing phases. In our tests, the formation energies of CoSb, Co₂P, Zr₂Co, HfCo₂, FeGe, FeSi and Cr₃Si lay about 0.1 to 0.2 eV per atom above measured ones, but those of Pt's alloys with Cr or Fe (CrPt₃, FePt, FePt₃ and Fe₃Pt) lay about as far below.", "r²SCAN can give a metal moments that are too large, or that the real one lacks, and can choose the wrong order."], "structure": {"cell": {"a": 4.932, "b": 8.659, "c": 8.496}, "sites": [["Y", "2a", 0, 0, 0], ["Co", "2b", 0, 0.5, 0.275], ["Co", "8e", 0.2445, 0.2556, 0.7526], ["Ga", "2a", 0, 0, 0.3531], ["Ga", "2a", 0, 0, 0.662], ["Ga", "2b", 0, 0.5, 0.7336], ["Ga", "4d", 0, 0.2988, 0.4931], ["Ga", "4d", 0, 0.3466, 0.0175]], "relaxed_in": "r²SCAN", "before_relaxation": {"source": "a calculated one from the Alexandria database", "space_group": "Imm2", "cell": {"a": 5.098, "b": 8.546, "c": 8.407}, "sites": [["Y", "2a", 0, 0, 0], ["Co", "2b", 0, 0.5, 0.2728], ["Co", "8e", 0.239, 0.2568, 0.7546], ["Ga", "2a", 0, 0, 0.3469], ["Ga", "2a", 0, 0, 0.6658], ["Ga", "2b", 0, 0.5, 0.7374], ["Ga", "4d", 0, 0.2995, 0.4903], ["Ga", "4d", 0, 0.3409, 0.0255]]}}, "values": {"formation_energy_eV_per_atom": -0.287, "energy_above_hull_meV_per_atom": 39, "cohesive_energy_eV_per_atom": 3.95, "band_gap_eV": 0.0, "states_at_fermi_level_per_eV_per_atom": 0.44, "unenhanced_sommerfeld_coefficient_mJ_per_K2_per_mol_of_atoms": 1.04, "density_g_per_cm3": 7.98, "volume_Å3_per_atom": 13.95, "magnetic_order": "ferromagnetic", "kind_of_order_is_decided_in_this_method": true, "net_moment_μB_per_formula_unit": 6.45, "dimensions_of_bonding": 3, "is_polar": true, "nearest_neighbours_Å": {"Co–Co": 2.41, "Co–Ga": 2.44, "Ga–Ga": 2.62, "Y–Ga": 2.87}, "neighbours": {"Y": "10 Ga at 2.87 to 3.17 Å and 10 Co (2 at 3.12, 4 at 3.27 and 4 at 3.28 Å)", "Co1": "6 Ga (2 at 2.54, 2 at 2.56 and 2 at 2.65 Å), 4 Co at 2.55 Å and 2 Y at 3.12 Å [distorted icosahedron]", "Co2": "3 Co (1 at 2.41, 1 at 2.52 and 1 at 2.55 Å), 7 Ga at 2.44 to 2.67 Å and 2 Y at 3.27 and 3.28 Å [icosahedron]", "Ga1": "4 Co at 2.61 Å, 9 Ga at 2.62 to 3.13 Å and 1 Y at 3.00 Å", "Ga2": "7 Ga (1 at 2.62, 2 at 2.96 and 4 at 3.06 Å), 6 Co (4 at 2.64 and 2 at 2.65 Å) and 1 Y at 2.87 Å", "Ga3": "4 Co at 2.44 Å, 6 Ga (2 at 2.67, 2 at 2.68 and 2 at 2.75 Å) and 2 Y at 3.17 Å [distorted icosahedron]", "Ga4": "5 Co (2 at 2.45 and 3 at 2.54 Å), 5 Ga at 2.68 to 2.96 Å and 2 Y at 3.02 Å [distorted icosahedron]", "Ga5": "5 Co (2 at 2.52, 1 at 2.56 and 2 at 2.67 Å), 8 Ga at 2.66 to 3.13 Å and 1 Y at 3.01 Å"}, "lowest_mixture_of_other_formulas": [{"formula": "Y2Co3Ga9", "space_group": "Cmcm", "share_of_atoms": 0.359, "formation_energy_eV_per_atom": -0.457, "structure_is_from": "the Materials Project"}, {"formula": "YCo6Ga6", "space_group": "Immm", "share_of_atoms": 0.333, "formation_energy_eV_per_atom": -0.31, "structure_is_from": "the Materials Project"}, {"formula": "CoGa", "space_group": "Pm-3m", "share_of_atoms": 0.308, "formation_energy_eV_per_atom": -0.189, "structure_is_from": "the Materials Project"}], "energy_above_that_mixture_meV_per_atom": 39}, "notes_on_the_results": {"notes": ["The relaxed crystal is itself among the listed phases, one from Alexandria."]}, "run_times": {"relaxation_and_ground_state": ["The learned potential PET-OMat, first guess at the structure, which DFT may not use (13 atoms): 9 s on 4 vCPUs (AMD EPYC).", "r²SCAN single point, 2 runs (13 atoms): 21 s (48 k-points, spin-polarised) and 25 s (256 k-points, light settings) on 4 vCPUs (AMD EPYC).", "r²SCAN single point, 13 runs (spin-polarised): from 18 s (13 atoms, 256 k-points, light settings) to 63 s (26 atoms, 128 k-points, light settings) on 16 vCPUs (AMD EPYC), summing to 9.0 min.", "r²SCAN relaxation, 4 runs (spin-polarised): from 36 s (13 atoms, 256 k-points, 6 steps) to 2.8 min (26 atoms, 120 k-points, 6 steps) on 16 vCPUs (AMD EPYC), summing to 5.2 min.", "r²SCAN single point with band energies (13 atoms, 500 k-points, bands at 228 k-points, spin-polarised): 68 s on 16 vCPUs (AMD EPYC).", "Together these used 4.1 vCPU-hours."]}}